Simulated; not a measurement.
{"film": "amorphous InGaZnO₄", "defect": "one added O", "series": "Added O atoms in amorphous InGaZnO₄, from site to site", "method": "Plane-wave PAW DFT in our DFT code, at the one k-point (¼, ¼, ¼) and at the film's own fixed lattice. r²SCAN found the structures, with the middle of a smooth cutoff at 330 eV in the searches and then at 540 eV. HSE06, DD-PBE0 and HISS are single points at those structures, at 510 eV. DD-PBE0 has 1/ε∞ = 0.276 of exact exchange, by the film's calculated ε∞, and HISS is a double range-separated hybrid. An even number of electrons was relaxed without spin, and then tested for a lower magnetic state in r²SCAN, but in the hybrids only at a peroxide's saddles with a narrow gap. \"HSE06, relaxed\" is no single point, but has each structure converged again in HSE06. At each charge DFT relaxed starting structures about the site. Where a first round of those gave a form of the wanted sort, with an even number of electrons, a learned potential proposed more. The lowest form of that sort was taken, which needn't be the lowest in the cell. Where hops were searched, it then settled, step by step, into any lower minimum that it reaches with its charge kept, either over less than 0.2 eV or, if that minimum is no hop away, by a way no higher than its lowest hop. The film wasn't annealed about it. At −2 the added O is an oxide ion like the rest, and is taken to be the one that is left over when all O are matched to the perfect film's sites by the least movement. At 0 two O are bonded, as a peroxide. The first starts lay within about 3.5 Å of the chosen O, and were followed wherever they relaxed to. The charge −1, which has one hole within 4.2 Å of the added O, was searched from their forms. A single hole counts as trapped if two atoms have at least 0.45 of its spin in r²SCAN, by Hirshfeld's moments. r²SCAN tends to spread a hole, and to distort the film too little about it. It may find none where a hybrid would, and the hybrids' single points may bind one too weakly. That, or a missed form, would make the correlation energy U too low. So a hole was also relaxed in HSE06 directly, with the metals pushed back from one O near the defect, and the spin set there. It began from r²SCAN's lowest minimum, or from the form with no hole, and r²SCAN's starts may include its result. In \"HSE06, relaxed\", levels and comparisons between sites take the lower of the two forms, unless that hole went over 4.2 Å away. Where it's over 0.1 eV the lower, those comparisons leave out the other methods' values that involve this charge, as a film's means always do. They leave out those values in every method where HSE06's hole didn't stay at the defect, and r²SCAN's lies over 0.2 eV above one that spread or went elsewhere. A formation energy has the Fermi level at the same method's conduction edge, counts O from ½O₂ at rest, and has Kumagai and Oba's correction for a charge's images. A level (q/q′) is the Fermi level at which those charges' lowest forms tie. Unless they say otherwise, levels are counted from the same method's conduction edge in the perfect cell, with its atoms at rest, so a positive one is in the band. The valence edge is that cell's highest filled level, and a level under it means that the holes would rather be in the band. Two charges' forms may lie at different places, and what is calculated from both then includes the energy of that move. The edges are from a 2×2×2 mesh through Γ. Electrons that spread over more than a quarter of the atoms are the band's, and give no value. Atoms' charges and spins, lengths and harmonic wavenumbers are r²SCAN's, the last with all but the defect's own atoms held. A free energy adds the ideal gases, those atoms' modes and an O₂'s spin states, less the chosen O's three modes for each O of the film that those atoms include or replace, and no other change in the film's vibrations or edges. To see whether the glass itself had relaxed, each of r²SCAN's forms was undone and relaxed, which can miss a gain. A form one hop away wasn't, and may include one. It's the end of a hop that was recorded, and others may end lower. In, Ga and Zn count as bonded to O, F or N within 2.65, 2.35 and 2.5 Å, and to Cl within 0.35 more. Two anions are bonded within 2.1 Å, or 2.3 with Cl. A metal's count of O leaves out an added O₂. Its bond to O is broken or made if it passes that length by 0.15 Å on both sides. Coordinates are in Å from the middle of the defect's anions, or from the O that has most of a lone hole, as are a form's distances to the chosen site and to other forms. The film's change leaves out any atom that is added or taken out, with its bonds.", "film's_making": "The film is modelled by 8 cubic, periodic and stoichiometric cells of 168 atoms, with no surface and no hydrogen of their own. A learned potential cooled each from a melt, at 10 K/ps from 1,900 to 700 K, at no pressure. r²SCAN relaxed the cells to zero pressure, though a cube keeps a shear stress of about 1 GPa, and aged them: it put a vacancy (neutral, and +2) or a proton at each O, or a hydride beside each metal atom, relaxed, undid that and relaxed again, and kept any form that was over 0.04 eV lower with no O–O or metal–metal bond. A wider search can still find lower ones. A sputtered or ALD film isn't made so, and its structure may differ.", "known_errors": "At 30 sites of ten such defects in three compositions, r²SCAN's search was repeated with up to twice the starts and other random shakes. Of their 55 forms, 51 kept their energy within 0.05 eV. The other four differed by 0.3 to 0.5 eV (20 to 35% of r²SCAN's mean gap), two each way, so a search can miss a lower form. In cells four times as large, relaxed again in r²SCAN at the lower cutoff and with no new search, 55 formation energies moved by 0.13 eV, and 39 levels by 0.12 (root mean squares; both about 9% of that gap). Those of charged added O, of two holes and of two trapped electrons moved by up to 0.5. At the same structures, 16 r²SCAN levels differed in VASP by 0.04 eV, and 47 formation energies by 0.08 (root mean squares; 3 and 6% of that gap). From each method's conduction edge, 27 two-electron levels of added O, and of N, F or Cl in an O's place, lay on average 0.60 eV higher in r²SCAN than in the RPA with G₀W₀'s edge, and 0.42 higher in HSE06 (20 and 14% of G₀W₀'s gap). DD-PBE0's and HISS's differed from the RPA's by 2 and 4% of it (root mean squares).", "lab_check": "No energy or level of this defect in an amorphous film was compared with a measurement, so those and their trends with composition are unchecked. We found no sound measured energy of a peroxide of In, Ga or Zn. In crystals, the enthalpies of making Li₂O₂, SrO₂ and BaO₂ from their metals' oxides and O₂ were compared with measured ones, at 298 K and with r²SCAN's harmonic modes. HSE06's were too high by 0.29 eV for each added O (a root mean square; 49% of their size), which misses our bar of 0.2 eV, DD-PBE0's by 49%, HISS's by 41% and r²SCAN's by 27%. HSE06's changes between metals were off by 17% of the measured changes, within our bar of 50%. HSE06's gap of amorphous InGaZnO₄ is 21% under measured ones, and DD-PBE0's and HISS's are 8 to 9% over.", "cell": {"atoms": "In24 Ga24 Zn24 O96", "side_Å": 12.96, "film's_density_g/cm³": 5.84}, "site": "cell 4, site 162, an O that was chosen at random, apart from its cell's others", "cell's_gap_eV": {"r²SCAN": 1.54, "HSE06": 2.65, "DD-PBE0": 3.6, "HISS": 3.55, "HSE06, relaxed": 2.73}, "calculated_static_permittivity_in_the_correction": 13.1, "charges": [{"charge": "0", "starting_structures": "51", "it_is": "a peroxide ion", "bonds": ["O–O at 1.476 Å"], "its_anions": [{"atom": "O", "its_metals_(and_how_many_O_each_has)": "Ga at 1.96 Å (4 O), Zn at 2.07 Å (5 O), In at 2.38 Å (6 O)", "Bader_charge_e": -0.72}, {"atom": "O", "its_metals_(and_how_many_O_each_has)": "Ga at 2.05 Å (5 O), Ga at 2.12 Å (5 O), In at 2.38 Å (6 O)", "Bader_charge_e": -0.73}], "from_the_chosen_site_Å": 0.5, "film's_change": {"furthest_move": "O by 0.24 Å"}, "atoms_within_3.5_Å_xyz": "O -0.63 -0.26 0.29; O 0.63 0.26 -0.29; Ga -1.93 -0.14 -1.16; Zn -0.26 -2.28 0.52; Ga 0.25 2.05 -1.22; In -0.65 1.21 2.16; Ga 1.57 -0.58 -1.99; O 0.64 -2.16 -1.44; In 2.50 -0.31 1.06; O -1.43 1.44 -1.84; O -0.19 2.69 0.60; O 1.25 -1.93 1.77; O 1.54 1.21 2.19; O 1.25 1.16 -2.56; O 3.07 -0.53 -0.88; O -2.46 -1.80 1.44; O -2.05 -1.54 -2.33", "its_own_atoms'_wavenumbers_cm⁻¹": [867, 504, 463, 382, 356, 305], "formation_energy_eV": {"r²SCAN": 0.54, "HSE06": 0.78, "DD-PBE0": 0.78, "HISS": 0.73, "HSE06, relaxed": 0.76}, "to_add_for_a_free_energy_eV": {"against": "0.2 bar of O₂"}}, {"charge": "−1", "starting_structures": "7", "its_anions": [{"atom": "O", "its_metals_(and_how_many_O_each_has)": "Ga at 2.08 Å (5 O), Zn at 2.11 Å (5 O), In at 2.17 Å (5 O), In at 2.49 Å (6 O)", "Bader_charge_e": -1.03, "spin": 0.47}], "atoms_with_at_least_0.1_of_the_hole's_spin": [{"atom": "O", "its_metals_(and_how_many_O_each_has)": "Ga at 2.08 Å (5 O), Zn at 2.11 Å (5 O), In at 2.17 Å (5 O), In at 2.49 Å (6 O)", "Bader_charge_e": -1.03, "spin": 0.47, "is_the_defect's_own_atom": true}, {"atom": "O", "its_metals_(and_how_many_O_each_has)": "Ga at 1.87 Å (4 O), Zn at 1.97 Å (5 O), In at 2.13 Å (6 O)", "Bader_charge_e": -1.15, "spin": 0.25, "from_the_first_Å": 2.47, "is_the_defect's_own_atom": false}], "from_the_chosen_site_Å": 3.4, "film's_change": {"furthest_move": "Zn by 1.44 Å", "move_over_0.5_Å": "3 Zn, 6 O, 2 Ga and 1 In", "bonds_broken": "1 In–O, 1 Ga–O and 4 Zn–O", "bonds_made": "1 In–O and 3 Zn–O"}, "atoms_within_3.5_Å_xyz": "O 0.00 0.00 0.00; Ga -1.84 0.27 -0.93; Zn -0.54 1.31 1.56; In 0.09 -1.77 1.26; O 0.80 2.28 0.49; In 2.25 0.99 -0.38; O -1.05 -0.79 -2.30; O -2.40 0.92 0.87; O -0.79 -0.41 2.62; O 0.66 -2.69 -0.54; O 1.63 1.12 -2.38; Ga -0.57 -2.49 -1.89; O -2.01 2.11 -1.29; O -2.61 -1.97 0.46; O 3.13 -0.82 -1.10", "formation_energy_eV": {"r²SCAN": -0.26, "HSE06": 0.12, "DD-PBE0": -0.28, "HISS": -0.29, "HSE06, relaxed": 0.01}, "of_which_the_images'_correction_in_r²SCAN_eV": 0.09, "the_hole_as_it_relaxed_in_HSE06_directly,_with_that_method's_lengths_and_spins": {"its_anions": [{"atom": "O", "its_metals_(and_how_many_O_each_has)": "Ga at 2.09 Å (5 O), In at 2.20 Å (5 O), Zn at 2.31 Å (5 O), In at 2.56 Å (6 O)", "spin": 0.69}], "atoms_with_at_least_0.1_of_the_hole's_spin": [{"atom": "O", "its_metals_(and_how_many_O_each_has)": "Ga at 2.09 Å (5 O), In at 2.20 Å (5 O), Zn at 2.31 Å (5 O), In at 2.56 Å (6 O)", "spin": 0.69, "is_the_defect's_own_atom": true}, {"atom": "O", "its_metals_(and_how_many_O_each_has)": "Ga at 1.86 Å (4 O), Zn at 1.96 Å (5 O), In at 2.11 Å (6 O)", "spin": 0.18, "from_the_first_Å": 2.42, "is_the_defect's_own_atom": false}], "from_the_chosen_site_Å": 3.38, "from_the_other_charges'_forms_Å": {"0": 2.9, "−2": 0.1}, "film's_change": {"furthest_move": "Zn by 1.44 Å", "move_over_0.5_Å": "3 Zn, 6 O, 2 Ga and 1 In", "bonds_broken": "1 In–O, 1 Ga–O and 4 Zn–O", "bonds_made": "1 In–O and 3 Zn–O"}, "formation_energy_eV": {"HSE06, relaxed": 0.01}}}, {"charge": "−2", "starting_structures": "48", "it_is": "an oxide ion", "its_anions": [{"atom": "O", "its_metals_(and_how_many_O_each_has)": "Ga at 1.98 Å (5 O), In at 2.09 Å (5 O), Zn at 2.09 Å (5 O), In at 2.38 Å (6 O)", "Bader_charge_e": -1.3}], "from_the_chosen_site_Å": 3.35, "film's_change": {"furthest_move": "Zn by 1.42 Å", "move_over_0.5_Å": "3 Zn, 7 O, 2 Ga and 1 In", "bonds_broken": "1 In–O, 1 Ga–O and 4 Zn–O", "bonds_made": "1 In–O and 5 Zn–O"}, "atoms_within_3.5_Å_xyz": "O 0.00 0.00 0.00; Ga -1.72 0.31 -0.93; In 0.09 -1.71 1.20; Zn -0.47 1.36 1.52; In 2.12 1.01 -0.37; O 0.89 2.46 0.51; O -1.04 -0.74 -2.37; O -2.38 1.00 0.87; O -0.79 -0.38 2.62; O 0.65 -2.79 -0.57; Ga -0.54 -2.42 -1.92; O 1.64 1.19 -2.41; O -1.97 2.15 -1.31; O -2.61 -1.95 0.47; O 3.12 -0.75 -1.11", "its_own_atoms'_wavenumbers_cm⁻¹": [520, 401, 389], "highest_filled_Kohn–Sham_level,_where_it's_over_the_valence_edge_and_lies_at_the_defect,_from_the_conduction_edge_eV": {"r²SCAN": -0.96, "HSE06": -2.08, "DD-PBE0": -3.04, "HISS": -3.0, "HSE06, relaxed": -2.12}, "formation_energy_eV": {"r²SCAN": -1.3, "HSE06": -1.41, "DD-PBE0": -2.25, "HISS": -2.34, "HSE06, relaxed": -1.48}, "of_which_the_images'_correction_in_r²SCAN_eV": 0.41, "to_add_for_a_free_energy_eV": {"against": "0.2 bar of O₂"}}], "between_the_charges'_forms_in_r²SCAN_Å": {"0 and −1": 2.9, "0 and −2": 2.9, "−1 and −2": 0.1}, "levels_from_the_conduction_edge_eV": {"(0/−2)": {"r²SCAN": -0.92, "HSE06": -1.1, "DD-PBE0": -1.51, "HISS": -1.54, "HSE06, relaxed": -1.12}, "(0/−1)": {"r²SCAN": -0.8, "HSE06": -0.67, "DD-PBE0": -1.05, "HISS": -1.02, "HSE06, relaxed": -0.74}, "(−1/−2)": {"r²SCAN": -1.04, "HSE06": -1.53, "DD-PBE0": -1.97, "HISS": -2.06, "HSE06, relaxed": -1.5}}, "those_levels_over_the_valence_edge_eV": {"(0/−2)": {"r²SCAN": 0.62, "HSE06": 1.55, "DD-PBE0": 2.09, "HISS": 2.01, "HSE06, relaxed": 1.61}, "(0/−1)": {"r²SCAN": 0.74, "HSE06": 1.99, "DD-PBE0": 2.55, "HISS": 2.53, "HSE06, relaxed": 1.99}, "(−1/−2)": {"r²SCAN": 0.5, "HSE06": 1.12, "DD-PBE0": 1.63, "HISS": 1.5, "HSE06, relaxed": 1.24}}, "correlation_energy_U,_the_second_electron's_level_less_the_first's_eV": {"r²SCAN": -0.25, "HSE06": -0.87, "DD-PBE0": -0.92, "HISS": -1.04, "HSE06, relaxed": -0.75}, "stablest_of_these_charges_at_the_conduction_edge,_before_any_hop": {"r²SCAN": "−2", "HSE06": "−2", "DD-PBE0": "−2", "HISS": "−2", "HSE06, relaxed": "−2"}, "those_methods_agree_on_it": true, "notes": ["At charge −1, the film doesn't go back once the defect is undone, but in r²SCAN stays 0.18 eV over where it began.", "At charge −2, the film doesn't go back once the defect is undone, but in r²SCAN stays 0.18 eV over where it began."], "note_on_the_runs": "A run of rough relaxations has up to four, with the time of all and the steps of the longest.", "run_times": ["rough r²SCAN relaxations of a search, in our DFT code, 40 runs (168 to 169 atoms): 55 to 1,673 s each on 4 vCPUs (AMD EPYC, Intel Xeon).", "relaxations with a learned potential, and not DFT, 2 runs (169 atoms): 5 to 8 s each on one shared H100.", "r²SCAN relaxation and single point, in our DFT code, 5 runs (168 to 169 atoms): 168 to 1,735 s each on 8 vCPUs (AMD EPYC, Intel Xeon).", "single points in HSE06, DD-PBE0, HISS, with the search for lower states, in our DFT code, 3 runs (169 atoms): 50 to 155 s each on one H100.", "HSE06 relaxation and single point, in our DFT code, 4 runs (169 atoms): 24 to 68 s each on one H100.", "r²SCAN force constants by finite differences, in our DFT code, 3 runs (168 to 169 atoms): 221 to 471 s each on 8 vCPUs (AMD EPYC, Intel Xeon).", "the molecule O₂ in each method, in our DFT code (2 atoms): 231 s on 8 vCPUs (AMD EPYC).", "r²SCAN relaxation and single point, in our DFT code (168 atoms): 13 s on one H200.", "single points in HSE06, DD-PBE0, HISS, with the search for lower states, in our DFT code (168 atoms): 51 s on one H200.", "HSE06 relaxation and single point, in our DFT code (168 atoms): 25 s on one H200.", "single points in r²SCAN, HSE06, DD-PBE0, HISS, with the search for lower states, in our DFT code (168 atoms): 118 s on one H200.", "single points in HSE06, with the search for lower states, in our DFT code (168 atoms): 38 s on one H200."]}